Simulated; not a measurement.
{"formula": "Ti4PdIn5", "space_group": "P4/mmm", "property": "electric field gradients and quadrupole couplings", "method": {"name": "r²SCAN", "program": "our DFT code", "known_error": "In our tests on 74 crystals, none a known magnet or with a U, 83 quadrupole couplings lay typically 10% from the measured ones, but small ones can be far off, and in four salts with nearly degenerate d orbitals Fe's Mössbauer splittings were mostly 1.6 to 3 times too large."}, "notes": ["The gradients are for atoms at rest. Vzz is the tensor's principal value of largest size. A coupling is the size of eQVzz/h, for the isotope's tabulated quadrupole moment Q (Stone, IAEA, INDC(NDS)-0833, 2021). A site's number counts its element's sites in the structure's order.", "Spin–orbit coupling is left out, which can move the gradients at and beside In. In our tests it moved some heavy elements' by next to nothing, and Bi's in Bi₂Se₃ by over half.", "The gradient at Pd is what is left of large parts that cancel. In our repeats of gradients over 0.3 × 10²¹ V/m² that passed our other checks, our DFT code's and VASP's sizes differed by over a quarter at 3 of 36 sites of Pd and 12 of 55 of Pt.", "The gradients are those of the magnetic state, whose order, uneven filling of the orbitals or slight distortion can give a site a gradient or an asymmetry that the structure's symmetry forbids. Where it makes a site's atoms differ, the largest is given. An NQR line leaves out the hyperfine field of that order, which would split it.", "The remaining notes are on the crystal's structure and ground state.", "r²SCAN can give a metal moments that are too large, or that the real one lacks, and can choose the wrong order."], "caution": "Some of these results are doubtful; see the notes after them.", "structure": {"cell": {"a": 3.024, "c": 20.612}, "sites": [["Ti", "2g", 0, 0, 0.19], ["Ti", "2g", 0, 0, 0.3965], ["Pd", "1a", 0, 0, 0], ["In", "1d", 0.5, 0.5, 0.5], ["In", "2h", 0.5, 0.5, 0.0897], ["In", "2h", 0.5, 0.5, 0.2935]], "relaxed_in": "r²SCAN", "starting_structure": "a calculated one from the Alexandria database"}, "values": {"sites": {"Ti1": {"Vzz_1e21_V_per_m2": 3.67, "asymmetry": 0.0, "isotope": "49Ti", "quadrupole_coupling_size_MHz": 21.9, "highest_NQR_line_MHz": 4.69}, "Ti2": {"Vzz_1e21_V_per_m2": 3.13, "asymmetry": 0.0, "isotope": "49Ti", "quadrupole_coupling_size_MHz": 18.7, "highest_NQR_line_MHz": 4.01}, "Pd": {"Vzz_1e21_V_per_m2": 5.67, "asymmetry": 0.0, "isotope": "105Pd", "quadrupole_coupling_size_MHz": 90.6, "highest_NQR_line_MHz": 27.2}, "In1": {"Vzz_1e21_V_per_m2": -13.3, "asymmetry": 0.0, "Vzz_axis": "along c", "isotope": "115In", "quadrupole_coupling_size_MHz": 249, "highest_NQR_line_MHz": 41.5}, "In2": {"Vzz_1e21_V_per_m2": -6.0, "asymmetry": 0.0, "Vzz_axis": "along c", "isotope": "115In", "quadrupole_coupling_size_MHz": 112, "highest_NQR_line_MHz": 18.7}, "In3": {"Vzz_1e21_V_per_m2": -13.0, "asymmetry": 0.0, "Vzz_axis": "along c", "isotope": "115In", "quadrupole_coupling_size_MHz": 242, "highest_NQR_line_MHz": 40.4}}}, "ground_state": {"method": "r²SCAN", "program": "our DFT code", "energy_above_hull_meV_per_atom": 22, "magnetic_order": "antiferromagnetic"}, "notes_on_the_results": {"notes": ["By Löwdin's projections, In1's p orbital along the axis of Vzz holds 1.03 electrons, and the two across it 0.76 each on average; In2's p orbital along the axis of Vzz holds 0.88 electrons, and the two across it 0.74 each on average; In3's p orbital along the axis of Vzz holds 1.02 electrons, and the two across it 0.76 each on average. These counts move charge from anions to cations, so they compare only between sites with like neighbours, and to about 0.03 electron. In our tests such counts followed large changes of a gradient, but not always those of about 10%.", "At Ti1, Ti2 and Pd, a coarser mesh of k-points may change the gradient by up to a quarter, or by 0.04 × 10²¹ V/m² where it is small."]}, "run_times": {"this_property": ["Our DFT code, r²SCAN single point with electric field gradients, 2 runs (20 atoms, spin-polarised): 42 s (256 k-points) and 50 s (484 k-points) on 16 vCPUs (AMD EPYC).", "Our DFT code, r²SCAN single point (20 atoms, 256 k-points, spin-polarised): 35 s on 16 vCPUs (AMD EPYC).", "Together these used 34 vCPU-minutes."]}}